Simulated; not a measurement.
{"formula": "C8H10F3N3O4", "space_group": "P1", "property": "orbital make-up of the electronic states", "method": {"name": "r²SCAN+rVV10, with Löwdin's projections of the states", "program": "our DFT code", "known_error": "In our tests on 61 crystals, our DFT code and VASP agreed within 0.05 eV on a centre and 1 point on a share nine times in ten, but another choice of orbitals often changes a share by 10 to 60% of itself, and typically moves a centre by 0.1 eV, or by 0.3 for an early metal's d and 0.7 for a metal's p."}, "notes": ["Our DFT code projects the states on free atoms' orbitals, made orthogonal by Löwdin's method, and our own script averages over energy, so counts and shares are approximate.", "A shell's centre is the mean energy of the middle 80% of its filled states, over all its element's atoms, and its marks are the means around their 10% and 90% points. Its count includes its share of the bonds, so a formally empty shell has one too.", "Energies are from the valence-band top, and states are counted down to −12 eV. A shell may have gaps between its marks, so its centre is a mean and needn't be a level. Weight in a distant band can pull a mark far out, and the centre too.", "The shares of the highest filled and the lowest empty state are means over any states that are degenerate with them. Those within 0.3 eV can differ, since a flatter band nearby can outweigh that state.", "The rest of the states lies in shells that aren't named, such as most elements' outer s, or in no orbital, as between the atoms.", "The remaining notes are on the crystal's structure and ground state.", "In a crystal of molecules, the gap in r²SCAN+rVV10 was typically 35 to 45% narrower than by G₀W₀ in our tests."], "caution": "Some of these results are doubtful; see the notes after them.", "structure": {"cell": {"a": 4.995, "b": 8.628, "c": 12.435, "alpha": 96.27, "beta": 102.27, "gamma": 101.14}, "sites": [["C", "1a", 0, 0, 0], ["C", "1a", 0.0533, 0.0788, 0.3474], ["C", "1a", 0.0097, 0.8122, 0.1085], ["C", "1a", 0.1041, 0.1471, 0.9558], ["C", "1a", 0.2358, 0.2936, 0.0464], ["C", "1a", 0.3667, 0.4331, 0.9951], ["C", "1a", 0.5241, 0.9465, 0.6792], ["C", "1a", 0.6001, 0.4511, 0.6744], ["C", "1a", 0.7432, 0.0493, 0.6281], ["C", "1a", 0.7609, 0.4728, 0.4901], ["C", "1a", 0.7688, 0.5158, 0.6099], ["C", "1a", 0.7565, 0.0289, 0.267], ["C", "1a", 0.7886, 0.6146, 0.4263], ["C", "1a", 0.741, 0.899, 0.9741], ["C", "1a", 0.8116, 0.5579, 0.3071], ["C", "1a", 0.9417, 0.6371, 0.7837], ["H", "1a", 0.0778, 0.7128, 0.8571], ["H", "1a", 0.1514, 0.7053, 0.6602], ["H", "1a", 0.1104, 0.433, 0.1691], ["H", "1a", 0.0839, 0.7415, 0.17], ["H", "1a", 0.2626, 0.1294, 0.9097], ["H", "1a", 0.3688, 0.9964, 0.125], ["H", "1a", 0.403, 0.2685, 0.1097], ["H", "1a", 0.3565, 0.6147, 0.3778], ["H", "1a", 0.4169, 0.3541, 0.6533], ["H", "1a", 0.5278, 0.7328, 0.5012], ["H", "1a", 0.5663, 0.3849, 0.4502], ["H", "1a", 0.5762, 0.7878, 0.3793], ["H", "1a", 0.5554, 0.9016, 0.9123], ["H", "1a", 0.5829, 0.6925, 0.0393], ["H", "1a", 0.6479, 0.4949, 0.8534], ["H", "1a", 0.9335, 0.4151, 0.482], ["H", "1a", 0.8689, 0.3745, 0.0479], ["H", "1a", 0.979, 0.7046, 0.4681], ["H", "1a", 0.9283, 0.2468, 0.1379], ["H", "1a", 0.9268, 0.1706, 0.8964], ["O", "1a", 0.045, 0.5238, 0.302], ["O", "1a", 0.2662, 0.5547, 0.9947], ["O", "1a", 0.4232, 0.8069, 0.6249], ["O", "1a", 0.4673, 1.0106, 0.7621], ["O", "1a", 0.5727, 0.412, 0.9552], ["O", "1a", 0.5915, 0.9154, 0.2869], ["O", "1a", 0.6079, 0.5481, 0.228], ["O", "1a", 0.7086, 0.1081, 0.189], ["N", "1a", 0.0253, 0.3399, 0.1032], ["N", "1a", 0.1628, 0.942, 0.0836], ["N", "1a", 0.5479, 0.6916, 0.4225], ["N", "1a", 0.7127, 0.5281, 0.7819], ["N", "1a", 0.7532, 0.7847, 0.0424], ["N", "1a", 0.9803, 0.6325, 0.6809], ["F", "1a", 0.1368, 0.9504, 0.3821], ["F", "1a", 0.2477, 0.1556, 0.3002], ["F", "1a", 0.6074, 0.1135, 0.5443], ["F", "1a", 0.92, 0.1703, 0.7011], ["F", "1a", 0.901, 0.9609, 0.5846], ["F", "1a", 1.0531, 0.1788, 0.4386]], "relaxed_in": "r²SCAN+rVV10", "starting_structure": "a measured one from the Crystallography Open Database"}, "values": {"filled_shells": {"C 2p": {"electrons_per_atom": 2.3, "centre_eV": -5.78, "lower_mark_eV": -10.1, "upper_mark_eV": -1.4}, "H 1s": {"electrons_per_atom": 0.6, "centre_eV": -6.82, "lower_mark_eV": -10.8, "upper_mark_eV": -3.5}, "O 2p": {"electrons_per_atom": 4.7, "centre_eV": -2.85, "lower_mark_eV": -6.8, "upper_mark_eV": -0.5}, "N 2p": {"electrons_per_atom": 3.7, "centre_eV": -6.6, "lower_mark_eV": -10.8, "upper_mark_eV": -2.5}, "F 2p": {"electrons_per_atom": 5.1, "centre_eV": -5.98, "lower_mark_eV": -9.5, "upper_mark_eV": -4.2}}, "shares_within_0.3_eV_of_the_valence_band_top_percent": {"O 2p": 83, "C 2p": 12, "N 2p": 1, "H 1s": 1, "the rest": 3}, "shares_within_0.3_eV_of_the_conduction_band_bottom_percent": {"C 2p": 53, "N 2p": 31, "O 2p": 6, "H 1s": 1, "F 2p": 1, "the rest": 8}, "shares_of_the_highest_filled_state_percent": {"O 2p": 82, "C 2p": 13, "H 1s": 1, "N 2p": 1, "the rest": 3}, "shares_of_the_lowest_empty_state_percent": {"C 2p": 53, "N 2p": 32, "O 2p": 5, "H 1s": 1, "F 2p": 1, "the rest": 8}}, "ground_state": {"method": "r²SCAN+rVV10", "program": "our DFT code", "energy_above_hull_meV_per_atom": 197, "magnetic_order": "none"}, "notes_on_the_results": {"notes": ["What a shell has below the lowest energy that is counted, as in the 2s bands of N, O and F, is left out, so its count can be short. That limit may run through a band here, so the marks and centres of C 2p, H 1s and N 2p may depend on it.", "The remaining notes are on the crystal's structure and ground state.", "The crystal's relaxation moved far from the starting structure.", "Its volume ends 6% smaller than in the measured structure from which it began. The calculation leaves out thermal and zero-point expansion."]}, "run_times": {"this_property": ["Our DFT code, r²SCAN+rVV10 single point with density of states (56 atoms, 45 k-points, 420-point k-mesh for the density of states): 7.3 min on 16 vCPUs (Intel Xeon)."]}}